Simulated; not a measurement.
{"material": "amorphous SiO₂/largely crystalline HfO₂ with an oxide layer of 75% In and 25% Ho", "family": "dipole layers between amorphous silica and largely crystalline hafnia", "design": {"dopant": "Ho", "codopant": "In", "share": 75}, "added_cations_1e14_per_cm2": {"Ho": 1.81, "In": 5.44}, "method": "Learned potentials made this structure. NEP89 quenched the two films, and PET-MAD relaxed them, and then, with every mass set to 25 u, melted the middle of the stack at 5000 K, held it at 3200 K for 4.5 ps, cooled it to 1400 K in 9 ps and then to 100 K, and relaxed it. r²SCAN in our DFT code at 500 eV (PAW, Γ point, dipole correction) then relaxed it for up to 12 steps, towards 0.12 eV/Å. Atoms tagged 0 stayed where the potentials put them, and those tagged 2 moved as one body. The undoped stacks' and crystalline oxides' values were calculated beforehand in our DFT code, with the same PAW files. A threshold shift is the vacuum step of a blank, which is the same stack with a layer of HfO₂, less this stack's. The learned potential is poor for open 4f shells, so it melted Y in place of Ho, and only the DFT relaxation tells the two apart. There Ho is trivalent, with its 4f electrons held in the core, so their levels are left out of the gap.", "check_against_measurements": "This method missed its check: for six elements, differences between mean shifts were 0.32 V off, where 0.25 was allowed and predicting no change gives 0.44. That supports a large change's direction, and not its size. The other quantities are unchecked. No measured shift was compared for Ho. No measured shift was compared for In.", "limits": "There is no silicon channel, gate metal or fixed charge, and the layer was put at the interface by hand. The potentials have no explicit long-range electrostatics. PET-MAD's energies favour large dipoles more than r²SCAN's do, so it probably exaggerates differences between layers. The slab's free faces can set its gap. The melt's height is fixed by an assumed volume for each oxide, which the added thickness mostly repeats.", "note": "This is one small glass. Its step scatters from glass to glass by 0.6 to 1.2 V, depending on the layer, so only the mean of many is a prediction. A state's shares are as our DFT code divides it among the atoms, and another division would give other shares.", "caution": "Some of these results are doubtful; see the notes after them.", "zero_of_the_shifts": "The blank only adds HfO₂ to HfO₂, which should shift nothing, yet its vacuum step lies 0.26 ± 0.05 V from that of the stack with no layer, for an unknown cause. So the zero of these shifts is unsure by about that much, and those from the blank were mostly more negative than the measured ones. This layer's mean shift is negative from the blank and positive from the stack with no layer, so the calculation doesn't show which way it moves a threshold.", "threshold_shift_of_all_cells_V": {"mean": -0.193, "standard_error": 0.067, "cells": 126, "mean_from_the_stack_with_no_layer": 0.059}, "r2SCAN": {"vacuum_step_hafnia_less_silica_eV": -0.749, "slab_gap_eV": 3.006, "highest_filled_state_shares": {"O": 0.95, "Si": 0.0, "Hf": 0.04, "In": 0.01, "Ho": 0.0}, "lowest_empty_state_shares": {"O": 0.53, "Si": 0.05, "Hf": 0.08, "In": 0.33, "Ho": 0.01}, "threshold_shift_V": -0.751, "largest_force_left_eV_per_angstrom": 0.686, "dopants": {"Ho": {"effective_coordination_number": 5.19, "oxygen_bond_angstrom": 2.261, "share_of_its_oxygens_on_Si": 0.69, "share_of_its_oxygens_on_Hf": 0.46}, "In": {"effective_coordination_number": 4.96, "oxygen_bond_angstrom": 2.136, "share_of_its_oxygens_on_Si": 0.35, "share_of_its_oxygens_on_Hf": 0.77}}, "Si_O_Si_bridges": 40, "oxygens_on_one_Si": 16, "O_O_bonds": 0}, "structure_from_the_learned_potentials": {"cell_angstrom": [10.5, 10.5, 29.0], "elements": "O Si O O O O Si O O O Si O O O Si O O Si O Si O Si O O O Si O Si Si O Si Si O O O O Si O O O O O Si O O O O O Si Si Si Si O O O O O O O O Si O O Si Si Si O O Si O Si O O Hf O Hf Hf Hf Hf O Hf O Hf Hf O O Hf O Hf O Hf O Hf O O Hf O O O Hf O Hf O O O O O O O O O O Hf O O O O O O O O O O O Hf Hf Hf O Hf O O Hf O O O O Hf O Hf O Hf O O O In Ho O In In O O O O O O In O O Ho O In O O In", "tags": "01010000100110100100010101110100001000111101111011010101101111101001001111221122122112121211222211111221222112212122211112221221111212111222212111111111111111111111", "positions_angstrom": [[2.121, 7.28, 5.28], [6.964, 9.051, 9.778], [10.264, 1.556, 8.015], [5.836, 3.794, 13.214], [2.691, 8.242, 7.769], [8.355, 8.876, 6.834], [4.831, 10.38, 6.163], [0.05, 10.174, 6.054], [4.795, 2.237, 15.818], [6.27, 8.581, 8.402], [0.687, 0.964, 6.791], [1.575, 10.116, 10.597], [1.414, 2.25, 9.923], [10.127, 7.461, 5.651], [1.058, 8.646, 11.053], [0.096, 8.623, 8.066], [5.405, 4.219, 6.429], [5.011, 5.416, 10.242], [1.073, 3.748, 7.619], [0.381, 2.865, 8.774], [3.674, 9.359, 5.585], [9.086, 4.042, 11.086], [3.021, 3.514, 5.756], [10.024, 8.899, 11.488], [0.8, 4.905, 5.296], [6.063, 3.212, 11.732], [7.378, 7.382, 12.943], [3.28, 2.789, 15.99], [0.868, 6.426, 5.863], [4.955, 3.864, 10.695], [1.425, 3.586, 6.044], [3.498, 0.993, 8.386], [4.831, 1.484, 5.689], [4.603, 10.494, 7.756], [8.131, 10.19, 9.861], [6.742, 6.724, 6.672], [9.913, 8.779, 6.604], [4.023, 2.496, 7.988], [3.753, 0.807, 9.979], [1.73, 1.44, 12.533], [9.457, 10.083, 15.528], [8.827, 5.646, 11.285], [6.857, 8.356, 6.916], [3.687, 6.281, 10.736], [2.085, 8.097, 12.2], [9.756, 3.714, 9.6], [6.208, 5.978, 11.125], [1.055, 6.288, 7.482], [3.078, 6.771, 12.164], [7.603, 6.677, 11.531], [1.317, 7.613, 8.372], [9.013, 10.196, 11.247], [0.813, 2.128, 5.641], [1.312, 9.475, 15.51], [2.126, 0.716, 7.534], [4.154, 10.257, 12.47], [5.737, 1.612, 11.59], [6.137, 9.443, 5.92], [7.609, 3.338, 11.209], [1.274, 7.468, 9.96], [4.802, 0.391, 11.134], [10.097, 3.602, 12.243], [4.269, 7.178, 13.266], [5.452, 5.758, 7.043], [10.331, 8.866, 16.121], [3.242, 7.932, 6.251], [4.287, 6.706, 6.436], [5.748, 9.57, 10.765], [4.372, 2.923, 6.445], [5.309, 5.519, 8.649], [1.087, 1.116, 11.052], [7.754, 7.8, 10.37], [4.945, 5.383, 16.042], [9.26, 3.529, 16.201], [2.522, 3.304, 21.699], [4.272, 4.718, 22.185], [2.472, 3.473, 19.509], [9.659, 3.2, 19.56], [4.272, 9.965, 22.199], [6.027, 5.83, 21.905], [4.613, 5.3, 18.132], [9.521, 3.3, 21.703], [0.772, 4.715, 22.185], [3.531, 5.927, 14.733], [3.86, 1.982, 19.739], [2.522, 0.578, 21.903], [7.773, 5.713, 18.345], [4.271, 8.591, 23.67], [0.529, 0.867, 16.513], [7.768, 3.342, 23.658], [3.051, 8.909, 16.819], [2.185, 1.704, 15.396], [9.523, 2.049, 23.287], [2.521, 8.552, 21.715], [4.269, 3.346, 23.656], [0.773, 9.963, 22.199], [2.998, 3.368, 17.463], [8.491, 7.496, 18.438], [2.372, 0.286, 17.548], [2.16, 6.94, 19.928], [7.678, 4.842, 16.436], [7.774, 4.716, 22.188], [0.772, 6.15, 23.716], [4.989, 8.965, 17.353], [4.273, 0.907, 23.715], [6.019, 3.305, 21.701], [6.02, 8.553, 21.715], [0.841, 4.554, 20.141], [10.207, 1.984, 14.909], [0.773, 0.905, 23.717], [0.775, 3.344, 23.656], [9.706, 4.674, 17.971], [2.523, 7.296, 23.294], [4.254, 9.898, 20.147], [7.778, 6.149, 23.719], [9.522, 0.572, 21.908], [6.024, 0.578, 21.905], [0.787, 9.916, 20.142], [0.336, 7.178, 19.643], [9.897, 2.148, 17.553], [1.113, 2.011, 19.522], [9.524, 5.828, 21.901], [9.52, 8.549, 21.714], [4.272, 6.151, 23.714], [6.052, 2.25, 19.582], [7.771, 9.963, 22.201], [6.023, 2.053, 23.286], [0.326, 4.548, 15.47], [2.531, 0.301, 19.549], [7.802, 9.608, 20.039], [6.05, 0.737, 18.334], [2.523, 2.054, 23.284], [2.702, 8.388, 18.742], [2.521, 5.83, 21.9], [8.019, 2.129, 19.702], [2.433, 5.686, 18.308], [9.596, 8.789, 19.502], [7.773, 0.904, 23.72], [9.524, 7.296, 23.294], [0.773, 8.591, 23.67], [6.024, 7.299, 23.296], [5.905, 3.832, 18.359], [7.768, 8.59, 23.672], [5.893, 6.661, 18.675], [8.386, 0.841, 14.266], [1.084, 3.451, 13.69], [10.139, 7.316, 16.04], [6.191, 3.838, 15.236], [0.767, 5.91, 17.015], [10.422, 9.512, 17.651], [6.697, 10.231, 14.831], [8.021, 10.304, 12.517], [3.987, 9.749, 15.151], [2.566, 7.042, 15.999], [2.354, 5.575, 13.006], [5.959, 9.024, 19.244], [9.972, 1.002, 11.197], [3.983, 4.905, 20.06], [5.972, 8.951, 13.295], [7.711, 2.474, 15.313], [5.57, 0.31, 16.392], [8.106, 4.731, 20.023], [3.054, 3.959, 14.87], [2.669, 0.118, 13.878]]}, "structure_after_r2SCAN": {"cell_angstrom": [10.5, 10.5, 29.0], "elements": "O Si O O O O Si O O O Si O O O Si O O Si O Si O Si O O O Si O Si Si O Si Si O O O O Si O O O O O Si O O O O O Si Si Si Si O O O O O O O O Si O O Si Si Si O O Si O Si O O Hf O Hf Hf Hf Hf O Hf O Hf Hf O O Hf O Hf O Hf O Hf O O Hf O O O Hf O Hf O O O O O O O O O O Hf O O O O O O O O O O O Hf Hf Hf O Hf O O Hf O O O O Hf O Hf O Hf O O O In Ho O In In O O O O O O In O O Ho O In O O In", "tags": "01010000100110100100010101110100001000111101111011010101101111101001001111221122122112121211222211111221222112212122211112221221111212111222212111111111111111111111", "positions_angstrom": [[2.121, 7.28, 5.28], [7.02, 9.07, 9.741], [10.264, 1.556, 8.015], [5.739, 3.9, 13.236], [2.691, 8.242, 7.769], [8.355, 8.876, 6.834], [4.831, 10.38, 6.163], [0.05, 10.174, 6.054], [5.15, 1.769, 15.556], [6.27, 8.581, 8.402], [0.687, 0.964, 6.791], [1.655, 9.972, 10.527], [1.433, 2.193, 9.888], [10.127, 7.461, 5.651], [1.13, 8.523, 11.048], [0.096, 8.623, 8.066], [5.405, 4.219, 6.429], [5.027, 5.385, 10.223], [1.073, 3.748, 7.619], [0.381, 2.865, 8.774], [3.674, 9.359, 5.585], [9.129, 4.002, 11.127], [3.021, 3.514, 5.756], [10.097, 8.786, 11.452], [0.8, 4.905, 5.296], [6.05, 3.23, 11.767], [7.415, 7.21, 12.985], [3.639, 2.329, 15.743], [0.868, 6.426, 5.863], [4.98, 3.83, 10.672], [1.425, 3.586, 6.044], [3.498, 0.993, 8.386], [4.831, 1.484, 5.689], [4.603, 10.494, 7.756], [8.287, 10.091, 9.715], [6.742, 6.724, 6.672], [9.913, 8.779, 6.604], [4.023, 2.496, 7.988], [3.759, 0.845, 9.98], [1.879, 1.267, 12.437], [9.778, 9.595, 15.382], [8.866, 5.616, 11.205], [6.857, 8.356, 6.916], [3.704, 6.249, 10.661], [2.101, 7.915, 12.22], [9.726, 3.647, 9.611], [6.26, 5.892, 11.08], [1.055, 6.288, 7.482], [3.135, 6.613, 12.147], [7.632, 6.608, 11.537], [1.317, 7.613, 8.372], [9.106, 10.081, 11.139], [0.813, 2.128, 5.641], [1.673, 8.997, 15.261], [2.126, 0.716, 7.534], [4.194, 10.092, 12.343], [5.658, 1.646, 11.727], [6.137, 9.443, 5.92], [7.638, 3.313, 11.371], [1.301, 7.369, 9.936], [4.82, 0.414, 11.123], [10.223, 3.61, 12.223], [4.392, 6.981, 13.14], [5.452, 5.758, 7.043], [10.721, 8.424, 15.903], [3.242, 7.932, 6.251], [4.287, 6.706, 6.436], [5.862, 9.735, 10.654], [4.372, 2.923, 6.445], [5.309, 5.519, 8.649], [1.188, 0.992, 10.984], [7.703, 7.82, 10.451], [5.274, 4.844, 15.928], [9.644, 3.092, 15.926], [2.905, 2.464, 21.428], [4.655, 3.878, 21.914], [2.849, 2.645, 19.254], [9.827, 2.608, 19.254], [4.655, 9.125, 21.928], [6.409, 4.99, 21.634], [4.914, 4.638, 17.953], [9.904, 2.46, 21.432], [1.155, 3.876, 21.914], [4.112, 5.326, 14.37], [4.168, 1.107, 19.457], [2.905, -0.262, 21.632], [8.056, 5.117, 18.079], [4.654, 7.752, 23.4], [0.943, 0.445, 16.616], [8.151, 2.503, 23.387], [3.529, 8.218, 16.351], [2.527, 1.217, 15.356], [9.906, 1.21, 23.016], [2.904, 7.712, 21.444], [4.651, 2.506, 23.385], [1.156, 9.124, 21.928], [3.448, 2.909, 17.241], [8.672, 6.959, 18.144], [3.014, -0.422, 17.175], [2.409, 6.643, 19.667], [8.067, 4.447, 16.16], [8.157, 3.876, 21.918], [1.154, 5.31, 23.445], [5.417, 8.281, 16.999], [4.656, 0.067, 23.444], [6.402, 2.466, 21.43], [6.402, 7.713, 21.444], [1.139, 3.54, 19.857], [10.613, 1.527, 14.832], [1.156, 0.066, 23.446], [1.158, 2.504, 23.385], [9.995, 4.173, 17.762], [2.905, 6.457, 23.024], [4.634, 8.969, 19.865], [8.161, 5.31, 23.448], [9.905, -0.267, 21.637], [6.407, -0.262, 21.634], [1.292, 8.939, 19.884], [0.618, 6.399, 18.996], [9.968, 1.651, 17.338], [1.567, 1.1, 18.66], [9.906, 4.988, 21.63], [9.903, 7.71, 21.443], [4.655, 5.311, 23.444], [6.337, 1.73, 19.306], [8.154, 9.124, 21.93], [6.405, 1.214, 23.015], [0.762, 4.107, 15.388], [3.003, -0.578, 19.129], [8.184, 8.938, 19.795], [6.356, 0.093, 18.182], [2.906, 1.214, 23.014], [3.004, 7.801, 18.272], [2.904, 4.99, 21.629], [8.252, 1.454, 19.531], [2.901, 5.106, 18.401], [9.913, 8.111, 19.184], [8.155, 0.065, 23.45], [9.907, 6.456, 23.024], [1.155, 7.751, 23.4], [6.407, 6.459, 23.025], [6.396, 3.235, 17.937], [8.15, 7.75, 23.401], [6.17, 6.016, 18.552], [8.783, 0.41, 14.173], [1.349, 3.258, 13.486], [10.618, 6.859, 15.918], [6.536, 3.385, 15.133], [1.167, 5.442, 16.983], [10.812, 9.051, 17.474], [6.998, 9.996, 14.722], [8.077, 10.158, 12.365], [4.339, 9.341, 14.833], [3.034, 6.319, 15.75], [2.564, 5.266, 12.874], [6.394, 8.296, 18.904], [10.075, 0.88, 11.155], [4.585, 3.707, 19.786], [6.099, 8.883, 13.193], [8.188, 2.324, 14.653], [5.773, -0.192, 16.27], [8.394, 4.041, 19.755], [3.35, 3.451, 14.6], [2.741, -0.271, 13.789]]}, "notes_on_the_results": {"known_limit": "Where our DFT code holds a lanthanide's 4f shell in the core, it uses pslibrary's PAW files with an added f projector. That projector was set by agreement with VASP, so a repeat in VASP isn't wholly independent. "}, "run_times": ["melt and quench of 2 cells with the learned potential PET-MAD, 64 runs (164 atoms): 1,989 to 6,169 s each on 4 vCPUs (AMD EPYC, Intel Xeon).", "r²SCAN relaxation in our DFT code, 128 runs (164 atoms): 141 to 1,187 s each on 16 vCPUs (AMD EPYC, Intel Xeon).", "HSE06 single point in our DFT code, 4 runs (164 atoms): 423 to 1,317 s each on 16 vCPUs (AMD EPYC, Intel Xeon)."]}